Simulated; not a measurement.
{"formula": "Sr2B5O9(OH)·H2O", "space_group": "P1", "property": "surface energy and band edges", "of": {"face": "(1 0 2)", "terminations": ["3 H (out of 5 H), with B at 0.21 Å beneath it as cut", "H, with 2 H (out of 5 H) at 0.19 Å and B at 0.43 Å beneath it as cut"]}, "method": {"name": "r²SCAN on a slab", "program": "dft"}, "notes": ["The cut isn't flat, but goes round some atoms.", "The slab's two sides differ, so its energy and stress are their means, and any pair of numbers is in the order of the terminations.", "The slab is bare and stoichiometric. A learned potential (PET-OMat) chose its cut.", "The remaining notes are on the crystal's structure and ground state.", "The gap in r²SCAN is typically 20 to 30% too narrow, by our tests."], "caution": "Some of these results are doubtful; see the notes after them.", "values": {"mean_surface_energy_J_per_m2": null, "ionisation_energy_eV": null, "electron_affinity_eV": null}, "structure": {"cell": {"a": 6.495, "b": 6.512, "c": 11.329, "alpha": 88.33, "beta": 86.12, "gamma": 61.37}, "sites": [["Sr", "1a", 0, 0, 0], ["Sr", "1a", 0.0033, 0.813, 0.4759], ["Sr", "1a", 0.4132, 0.9532, 0.6879], ["Sr", "1a", 0.4126, 0.4544, 0.1946], ["H", "1a", 0.925, 0.6468, 0.7259], ["H", "1a", 0.9633, 0.2597, 0.2273], ["H", "1a", 0.8685, 0.2076, 0.7617], ["H", "1a", 0.8976, 0.7481, 0.2353], ["H", "1a", 0.9232, 0.9395, 0.7349], ["H", "1a", 0.9198, 1.0316, 0.233], ["B", "1a", 0.3119, 0.3432, 0.9563], ["B", "1a", 0.353, 0.1617, 0.4163], ["B", "1a", 0.4028, 0.4138, 0.7477], ["B", "1a", 0.4158, 0.9181, 0.2393], ["B", "1a", 0.4949, 0.6029, 0.9089], ["B", "1a", 0.493, 0.4109, 0.5218], ["B", "1a", 0.5301, 0.9153, 0.0144], ["B", "1a", 0.5754, 0.7247, 0.4329], ["B", "1a", 0.8715, 0.5236, 0.9949], ["B", "1a", 0.9055, 0.3313, 0.4746], ["O", "1a", 0.0163, 0.7919, 0.2487], ["O", "1a", 0.0963, 0.3571, 0.0148], ["O", "1a", 0.1381, 0.1691, 0.4789], ["O", "1a", 0.3097, 0.3139, 0.8276], ["O", "1a", 0.3185, 0.5623, 0.9772], ["O", "1a", 0.3363, 0.1367, 0.2852], ["O", "1a", 0.3727, 0.372, 0.4266], ["O", "1a", 0.3987, 0.3584, 0.6333], ["O", "1a", 0.4004, 0.881, 0.1228], ["O", "1a", 0.4413, 0.8475, 0.9156], ["O", "1a", 0.441, 0.6571, 0.5192], ["O", "1a", 0.497, 0.5499, 0.7811], ["O", "1a", 0.5033, 0.7252, 0.3109], ["O", "1a", 0.5109, 0.1457, 0.0079], ["O", "1a", 0.5511, 0.9525, 0.4603], ["O", "1a", 0.7306, 0.4449, 0.9512], ["O", "1a", 0.7499, 0.2541, 0.5118], ["O", "1a", 0.7867, 0.7529, 0.0234], ["O", "1a", 0.8305, 0.5535, 0.4344], ["O", "1a", 0.8507, 0.2111, 0.2076], ["O", "1a", 0.8512, 0.7934, 0.6846], ["O", "1a", 0.9887, 0.0471, 0.7706]], "relaxed_in": "r²SCAN", "starting_structure": "a measured one from the Crystallography Open Database", "slab": {"atoms": 210, "thickness_A": 20.7, "surface_cell": {"a": 6.51, "b": 15.58, "gamma": 87.7}}}, "ground_state": {"method": "r²SCAN", "program": "dft", "energy_above_hull_meV_per_atom": 0, "magnetic_order": "none"}, "notes_on_the_results": {"notes": ["As cut, the slab has an electric field inside, from a polar cut or from charge that passes between its sides, and it wasn't relaxed. Another termination of this face needn't have one. Such a field tilts a slab's levels, and makes its energy depend on its thickness. So its figures are unreliable, and none is given as a value.", "The cut breaks 5.9 B–O (1.46 to 1.49 Å), 3.9 Sr–O (2.57 to 2.96 Å) and 3.0 H–O (0.96 to 1.39 Å) bonds per nm², besides 1.0 Sr–O (3.08 Å) contacts and 1.0 H···O (2.29 Å) hydrogen bonds, for the two new faces together."], "on_the_method": {"known_error": "None applies, since it gives no value."}}, "run_times": {"this_property": ["The learned potential PET-OMat, first guess at the structure, which DFT may not use (42 atoms): 25 s on 4 vCPUs (AMD EPYC).", "The learned potential PET-OMat, screening and relaxations of candidate slabs, 7 runs: from 3.5 min (at most 128 atoms, 1 face) to 22 min (at most 128 atoms, 13 faces) on 16 vCPUs (AMD EPYC), summing to 59 min.", "r²SCAN single point, 30 runs: from 15 s (42 atoms, 40 k-points) to 13 min (210 atoms, 45 k-points, cell with vacuum) on 16 vCPUs, summing to 90 min.", "r²SCAN single point with band energies, 2 runs (42 atoms, bands at 1 k-point): 11 s (24 k-points) and 11 s (18 k-points) on 16 vCPUs (AMD EPYC).", "HSE06 single point with band energies (42 atoms, 18 k-points, bands at 2 k-points): 41 s on 16 vCPUs (Intel Xeon).", "Together these used 40 vCPU-hours.", "These runs were for 10 cuts of its faces together."]}}